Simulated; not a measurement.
{"formula": "PrRh2B2C", "space_group": "I4/mmm", "property": "Bader charges", "method": {"name": "r²SCAN, with Bader's analysis of the density", "program": "our DFT code", "known_error": "In our tests on ten compounds of lanthanides with 4f in the core, our DFT code's charge on the lanthanide was 0.03 to 0.08 e higher than VASP's, and no other element's differed by more."}, "notes": ["A Bader charge is not an oxidation state: in a salt it's usually smaller, and in an alloy it also counts how the atoms share the space.", "Our own script averages the atoms' charges, and gives any maximum of the density on a bond between two like atoms of a non-metal or metalloid to those atoms.", "Electrons between the atoms, as in an electride, count as an atom's unless the density has a maximum there.", "The remaining notes are on the crystal's structure and ground state.", "Pr is calculated as trivalent, with its 4f electrons held in the core, so their moment and levels are left out. Its PAW file is pslibrary's, regenerated with an added f projector that was set by agreement with VASP."], "values": {"mean_charges_e": {"Pr": 1.78, "Rh": -0.46, "B": 0.75, "C": -2.34}, "mean_basin_volumes_Å3": {"Pr": 17.7, "Rh": 16.5, "B": 5.6, "C": 14.7}}, "structure": {"cell": {"a": 3.861, "c": 10.287}, "sites": [["Pr", "2a", 0, 0, 0], ["Rh", "4d", 0, 0.5, 0.25], ["B", "4e", 0, 0, 0.3541], ["C", "2b", 0, 0, 0.5]], "relaxed_in": "r²SCAN", "starting_structure": "a calculated one from the Materials Project"}, "ground_state": {"method": "r²SCAN", "program": "our DFT code", "energy_above_hull_meV_per_atom": 0, "magnetic_order_without_4f_moments": "none"}, "run_times": {"this_property": ["Our DFT code, r²SCAN single point with Bader charges (6 atoms, 1,125 k-points): 18 s on 4 vCPUs (AMD EPYC)."]}}